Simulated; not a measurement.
{"formula": "Ag2BiO3", "space_group": "Pnna", "property": "electric field gradients and quadrupole couplings", "method": {"name": "r²SCAN", "program": "dft", "known_error": "In our tests on 74 crystals, 83 quadrupole couplings of various elements lay typically 10% from the measured ones, and within 25% four times in five, though small ones can be far off."}, "notes": ["The gradients are for atoms at rest. Vzz is the tensor's principal value of largest size. A coupling is the size of eQVzz/h, for the isotope's tabulated quadrupole moment Q (Stone, IAEA, INDC(NDS)-0833, 2021, and for Bi arXiv:2503.19488). A site's number counts its element's sites in the structure's order. The gradients are calculated with harder PAW data than usual, which can change the gradients at elements other than Bi by about a tenth.", "Spin–orbit coupling is left out, which can move the gradients at and beside Bi. In our tests it moved some heavy elements' by next to nothing, and Bi's in Bi₂Se₃ by over half.", "The remaining notes are on the crystal's structure and ground state.", "A real form can lie above another if it is made at high pressure or temperature. DFT can also misrank two forms, as r²SCAN puts rutile above anatase, and hcp Co above bcc.", "r²SCAN puts Cu's and Ag's filled d levels too high, so such a compound's gap is typically 0.8 to 1.5 eV too narrow, and can close."], "caution": "Some of these results are doubtful; see the notes after them.", "values": {"sites": {"Ag1": {"Vzz_1e21_V_per_m2": -19.9, "asymmetry": 0.25}, "Ag2": {"Vzz_1e21_V_per_m2": 19.1, "asymmetry": 0.25}, "Bi": {"Vzz_1e21_V_per_m2": 6.21, "asymmetry": 0.9, "Vzz_axis": "at 89° to its shortest bond (to O)", "isotope": "209Bi", "quadrupole_coupling_size_MHz": 63.4, "highest_NQR_line_MHz": 9.83}, "O1": {"Vzz_1e21_V_per_m2": 11.6, "asymmetry": 0.71, "isotope": "17O", "quadrupole_coupling_size_MHz": 7.21, "highest_NQR_line_MHz": 2.0}, "O2": {"Vzz_1e21_V_per_m2": -3.7, "asymmetry": 0.86, "isotope": "17O", "quadrupole_coupling_size_MHz": 2.29, "highest_NQR_line_MHz": 0.619}}}, "structure": {"cell": {"a": 6.048, "b": 6.25, "c": 9.691}, "sites": [["Ag", "4a", 0, 0, 0], ["Ag", "4d", 0.2191, 0.25, 0.25], ["Bi", "4c", 0.25, 0, 0.604], ["O", "4d", 0.85, 0.25, 0.25], ["O", "8e", 0.0662, 0.6817, 0.0621]], "relaxed_in": "r²SCAN", "starting_structure": "a calculated one from the Materials Project"}, "ground_state": {"method": "r²SCAN", "program": "dft", "energy_above_hull_meV_per_atom": 13, "magnetic_order": "none"}, "notes_on_the_results": {"notes": ["By Löwdin's projections, Bi's p orbital along the axis of Vzz holds 0.55 electrons, and the two across it 0.56 each on average. These counts move charge from anions to cations, so they compare only between sites with like neighbours, and to about 0.03 electron. In our tests an imbalance of under 0.2 electron followed the gradient poorly.", "At Ag1, Ag2, O1 and O2, a coarser mesh of k-points may change the gradient by up to a quarter, or by 0.04 × 10²¹ V/m² where it is small.", "Where the asymmetry is near 1, Vzz's sign and axis say little.", "The remaining notes are on the crystal's structure and ground state.", "The crystal lies 13 meV per atom above another structure of this formula, a measured one (COD 1509761) in space group Pnn2."]}, "run_times": {"this_property": ["r²SCAN single point with electric field gradients, 2 runs (24 atoms, 800 eV cutoff): 90 s (240 k-points) and 95 s (540 k-points) on 16 vCPUs (Intel Xeon).", "r²SCAN single point (24 atoms, 240 k-points): 15 s on 16 vCPUs (AMD EPYC).", "Together these used 53 vCPU-minutes."]}}